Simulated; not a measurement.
{"property": "how strain changes a hop's barrier", "host": "zinc-blende GaP", "formula": "GaP", "defect": "an interstitial Mn", "symbol": "Mn_i", "method": "Plane-wave PAW DFT, in a supercell of 256 sites with one k-point away from Γ, Gaussian smearing of 0.01 eV and no symmetry, at 0 K and without vibrations, dispersion or spin–orbit coupling. The starts are the lowest form and the highest saddle of the lowest path for long-range travel that a search with elastic bands had found in r²SCAN, without strain and with an older build. r²SCAN relaxed the atoms to 0.005 eV/Å without strain, and to 0.01 at each strain of the series. The saddle, to twice those forces, came from a minimum-mode search that tested its curvature and order once but not its ends, and was mostly followed by relaxations across that mode and our own Newton steps along it. HSE06 and PBEsol each moved the atoms again, without strain. Each method has its own lattice and elastic constants, and its cutoff's middle is 570 eV in r²SCAN, 390 eV in HSE06 and 390 eV in PBEsol. Each relaxed cell was searched for lower electronic states, with an open shell's net spin held. A strained one starts from the unstrained structure and magnetic order, so another form may come lower under strain. Dipoles come from the stress less the perfect supercell's, averaged over the defect's own symmetry.", "known_error": "This kind missed its check against measurements. The main methods missed five measured migration volumes, all small, by 93% of their mean size on average. Only one was in a host with a gap, germanium, where r²SCAN has the right sign but over twice the size. No saddle's anisotropy was checked. A migration volume can depend on the supercell's size, mostly in oxides and Ge. In r²SCAN a larger supercell changed 13 of 77 migration volumes by over 10% and 0.5 Å³, with a median of 19% among those. Ten of them were among the 32 in oxides, and two among the five in Ge.", "definitions": "Strain and stress are positive in tension. The conventional cell's a lies along x and its b in the plane of x and y, and tensors are listed as xx, yy, zz, yz, xz and xy. The elastic dipole is minus the formation energy's slope in the strain, with the atoms' chemical potentials fixed. The relaxation volume is that energy's slope in the pressure, where 1 Å³ is 6.24 meV/GPa. It's the crystal's change of volume at a fixed number of sites. An atom's listed neighbours are only its nearest, and may leave out bonds that are over about a tenth longer. The barrier is the saddle's energy over the lowest form's, which needn't lie beside it, and leaves out the defect's formation. The migration dipole is the saddle's less the mean over the lowest form's orientations, and a positive migration volume means that pressure raises the barrier. Under biaxial strain the crystal is a film on the named plane with a free face, and under uniaxial stress a bar along the named direction with free sides, both by linear elasticity. Slopes are for the printed orientation under each equivalent plane or direction. The series takes at each sign the one that lowers the energy most, as if the defect could turn, and does so for the form and the saddle separately, so it gives the easiest copy of this hop, which needn't be enough for long-range travel. The barrier's slopes hold only while a strain splits the lowest form's orientations by less than kT.", "notes": ["This charge needn't be the stable one at a given Fermi level."], "host_crystal": {"space_group": "F-43m", "a_b_c_Å": {"r²SCAN": [5.452, 5.452, 5.452], "HSE06": [5.465, 5.465, 5.465], "PBEsol": [5.438, 5.438, 5.438]}, "volume_per_atom_Å3": {"r²SCAN": 20.26, "HSE06": 20.4, "PBEsol": 20.1}, "bulk_modulus_GPa": {"r²SCAN": 88, "HSE06": 88, "PBEsol": 85}, "elastic_constants_in_r²SCAN_GPa": {"C11": 142, "C12": 61, "C44": 73}, "band_gap_eV": {"r²SCAN": 1.85, "HSE06": 2.27, "PBEsol": 1.46}, "gap_under_pressure_meV_per_GPa": {"r²SCAN": -19.1, "HSE06": -20.1, "PBEsol": -21.1}}, "lowest_form": {"charge": 0, "net_spin_μB": 3, "structure_in_r²SCAN": {"point_group_within_0.04_Å": "mm2", "in_words": "One Mn lies between the sites, with 4 P at 2.38 to 2.43 Å, 1 Ga at 2.49 Å and 4 Ga at 2.82 Å. The largest moments, in μB, are 2.91 on Mn.", "nearest_atoms_Å": ["Mn 0.00 0.00 0.00", "P 1.48 -1.48 -1.14", "P -1.48 1.48 -1.14", "P -1.34 -1.34 1.52", "P 1.34 1.34 1.52", "Ga 0.00 0.00 -2.49", "Ga 0.04 -2.81 0.17", "Ga -2.81 0.04 0.17", "Ga 2.81 -0.04 0.17", "Ga -0.04 2.81 0.17"]}, "Bader_charges_and_volumes_in_r²SCAN": "Mn +0.58 e and 12.6 Å³; the perfect host's Ga +0.92 e and 14.7 Å³; the perfect host's P -0.92 e and 25.8 Å³", "elastic_dipole_eV": {"r²SCAN": [4.0, 4.0, 3.6, 0.0, 0.0, -1.8], "HSE06": [4.5, 4.5, 4.2, 0.0, 0.0, -2.2], "PBEsol": [2.2, 2.2, 2.2, -0.8, 0.8, -0.8]}, "relaxation_volume_Å3": {"r²SCAN": 7.1, "HSE06": 8.1, "PBEsol": 4.1}}, "saddle": {"charge": 0, "net_spin_μB": 3, "structure_in_r²SCAN": {"point_group_within_0.04_Å": "m", "in_words": "One Mn lies between the sites, with 2 Ga at 2.38 Å, 3 P at 2.40 to 2.41 Å and 1 Ga at 2.55 Å. The largest moments, in μB, are 3.02 on Mn.", "nearest_atoms_Å": ["Mn 0.00 0.00 0.00", "Ga 0.97 0.96 -1.96", "Ga 0.97 -1.96 0.96", "P 2.33 -0.40 -0.40", "P -0.56 2.32 -0.36", "P -0.56 -0.36 2.32", "Ga -2.07 1.06 1.06"]}, "Bader_charges_and_volumes_in_r²SCAN": "Mn +0.59 e and 12.7 Å³", "elastic_dipole_eV": {"r²SCAN": [8.0, 6.7, 6.7, 1.2, -1.0, -1.0], "HSE06": [8.0, 7.8, 7.8, 0.7, -1.8, -1.8], "PBEsol": [6.8, 5.6, 5.6, 0.6, -0.7, -0.7]}, "relaxation_volume_Å3": {"r²SCAN": 13.0, "HSE06": 14.3, "PBEsol": 11.3}}, "hop": {"largest_moves_between_its_ends": "Mn by (-1.2, -1.2, -1.3) Å", "barrier_eV": {"r²SCAN": 0.59, "HSE06": 0.52, "PBEsol": 0.68}, "migration_dipole_eV": {"r²SCAN": [4.1, 2.8, 2.8, 1.2, -1.0, -1.0], "HSE06": [3.6, 3.3, 3.3, 0.7, -1.8, -1.8], "PBEsol": [4.6, 3.4, 3.4, 0.6, -0.7, -0.7]}, "migration_volume_Å3": {"r²SCAN": 5.9, "HSE06": 6.2, "PBEsol": 7.2}, "slopes_of_the_barrier": {"meV_per_%_of_biaxial_strain": {"(0 0 1), (0 1 0)": {"r²SCAN": -45, "HSE06": -41, "PBEsol": -50}, "(1 0 0)": {"r²SCAN": -21, "HSE06": -36, "PBEsol": -27}}, "meV_per_%_of_strain_under_uniaxial_stress": {"[1 1 0], [1 0 1]": {"r²SCAN": -12, "HSE06": -1, "PBEsol": -17}, "[1 -1 0], [1 0 -1]": {"r²SCAN": -32, "HSE06": -39, "PBEsol": -32}, "[0 1 1]": {"r²SCAN": -22, "HSE06": -24, "PBEsol": -19}, "[0 1 -1]": {"r²SCAN": 1, "HSE06": -10, "PBEsol": -7}}}, "classical_rates_with_an_assumed_prefactor_of_1e13_per_s": {"at_400_°C": {"log10_of_hops_per_s": {"r²SCAN": 8.6, "HSE06": 9.1, "PBEsol": 7.9}, "factor_at_1_GPa_of_pressure": {"r²SCAN": 0.53, "HSE06": 0.51, "PBEsol": 0.46}, "range_of_the_methods_in_decades": 1.2}}}, "agreement_of_the_methods": "Each of the defect's volumes and slopes has 3 methods. Of the 9 that aren't close to zero, they differ on the sign of 1 (the uniaxial slope for the barrier on [0 1 -1]), and their range is a median 21% of the largest size.", "series_in_r²SCAN": {"hydrostatic_pressure": {"volume_change_%": [-1.5, 0.0, 1.5], "pressure_GPa": [1.36, 0.0, -1.27], "lowest_form": {"change_in_formation_energy_meV": [58, 0, -59], "mean_distance_from_Mn_to_its_4_nearest_P_Å": [2.392, 2.403, 2.415]}, "saddle": {"change_in_formation_energy_meV": [108, 0, -106], "mean_distance_from_Mn_to_its_3_nearest_Ga_Å": [2.431, 2.441, 2.451]}, "barrier_eV": [0.641, 0.59, 0.544]}, "biaxial_strain_on_(0 0 1)_unless_another_is_named": {"strain_%": [-2.0, -1.0, 0.0, 1.0, 2.0], "stress_GPa": [-3.24, -1.56, 0.0, 1.46, 2.82], "volume_change_per_unit_strain": 1.15, "lowest_form": {"plane": ["(0 1 0)", "(0 1 0)", null, "(0 0 1)", "(0 0 1)"], "change_in_formation_energy_meV": [72, 39, 0, -50, -103], "mean_distance_from_Mn_to_its_4_nearest_P_Å": [2.387, 2.394, 2.403, 2.41, 2.418]}, "saddle": {"plane": ["(1 0 0)", "(1 0 0)", null, "(0 0 1)", "(0 0 1)"], "change_in_formation_energy_meV": [99, 57, 0, -95, -200], "mean_distance_from_Mn_to_its_3_nearest_Ga_Å": [2.431, 2.436, 2.441, 2.45, 2.459]}, "barrier_eV": [0.617, 0.609, 0.59, 0.546, 0.493]}, "uniaxial_stress_along_[1 1 0]_unless_another_is_named": {"strain_%": [-1.0, 0.0, 1.0], "stress_GPa": [-1.52, 0.0, 1.45], "volume_change_per_unit_strain": 0.56, "lowest_form": {"direction": ["[1 1 0]", null, "[1 -1 0]"], "change_in_formation_energy_meV": [5, 0, -45], "mean_distance_from_Mn_to_its_4_nearest_P_Å": [2.402, 2.403, 2.41]}, "saddle": {"direction": ["[0 1 -1]", null, "[1 -1 0]"], "change_in_formation_energy_meV": [20, 0, -58], "mean_distance_from_Mn_to_its_3_nearest_Ga_Å": [2.436, 2.441, 2.451]}, "barrier_eV": [0.605, 0.59, 0.577]}}, "run_times": ["r²SCAN relaxation and search for lower states of the perfect supercell, in the DFT code (256 atoms): 223 s on 32 vCPUs (AMD EPYC).", "r²SCAN relaxation and search for lower states, in the DFT code (257 atoms): 919 s on 32 vCPUs (AMD EPYC 9755).", "r²SCAN relaxations and searches for lower states under strain of the perfect supercell, in the DFT code, 7 runs (256 atoms): 277 to 1,028 s each on 32 vCPUs (AMD EPYC).", "r²SCAN relaxations and searches for lower states under strain, in the DFT code (257 atoms): 6,568 s on 32 vCPUs (AMD EPYC 9755).", "r²SCAN saddle search and search for lower states, in the DFT code (257 atoms): 10,052 s on 32 vCPUs (AMD EPYC 9755).", "r²SCAN saddle searches and searches for lower states under strain, in the DFT code (257 atoms): 9,982 s on 32 vCPUs (AMD EPYC).", "HSE06 relaxation and search for lower states of the perfect supercell, in the DFT code (256 atoms): 56 s on one H200.", "HSE06 relaxation and search for lower states, in the DFT code (257 atoms): 81 s on one H100.", "HSE06 saddle search and search for lower states, in the DFT code (257 atoms): 155 s on one H100.", "PBEsol relaxation and search for lower states of the perfect supercell, in the DFT code (256 atoms): 196 s on 16 vCPUs (AMD EPYC).", "PBEsol relaxation and search for lower states, in the DFT code (257 atoms): 1,445 s on 16 vCPUs (Intel Xeon 6975P-C).", "PBEsol saddle search and search for lower states, in the DFT code (257 atoms): 8,383 s on 16 vCPUs (Intel Xeon 6975P-C)."]}